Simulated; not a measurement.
{"formula": "LaYSc", "space_group": "P3m1", "property": "Bader charges", "method": {"name": "r²SCAN, with Bader's analysis of the density", "program": "our DFT code", "known_error": "In our tests on over 100 crystals, our DFT code's and VASP's mean charges of an element differed by 0.01 e in the median, and by about 0.3 e at most, in perchlorates, where our DFT code's match a calculation with all the electrons."}, "notes": ["A Bader charge is not an oxidation state: in a salt it's usually smaller, and in an alloy it also counts how the atoms share the space.", "Our own script averages the atoms' charges, and gives any maximum of the density on a bond between two like atoms of a non-metal or metalloid to those atoms.", "Electrons between the atoms, as in an electride, count as an atom's unless the density has a maximum there."], "caution": "The crystal's structure or ground state is in some doubt; see the notes after the results.", "structure": {"cell": {"a": 3.567, "c": 8.561}, "sites": [["La", "1a", 0, 0, 0], ["Y", "1b", "1/3", "2/3", 0.3594], ["Sc", "1c", "2/3", "1/3", 0.6747]], "relaxed_in": "r²SCAN", "starting_structure": "a calculated one from the Alexandria database"}, "values": {"mean_charges_e": {"La": -0.13, "Y": 0.36, "Sc": -0.17}, "mean_basin_volumes_Å3": {"La": 35.5, "Y": 28.8, "Sc": 29.4}, "electrons_outside_the_atoms_per_formula_unit": 0.07}, "ground_state": {"method": "r²SCAN", "program": "our DFT code", "energy_above_hull_meV_per_atom": 87, "magnetic_order": "none", "kind_of_order_is_decided_in_this_method": false}, "notes_on_the_results": {"notes": ["The density has maxima away from the nuclei, whose 0.07 electrons per formula unit belong to no atom.", "The remaining notes are on the crystal's structure and ground state.", "No moments are counted, by the atomic spheres and the net moment, but the run that gives the ground state's energy is spin-polarised, which the real crystal may not be. Its spin density's absolute value adds up to 0.50 μB per atom. Other results here may be for a state without spin. A rougher run with a net moment of 1 μB held in the primitive cell lay 6.5 meV per atom lower, so a state with moments probably lies lower."]}, "run_times": {"this_property": ["Our DFT code, r²SCAN single point with Bader charges, 2 runs (6 atoms, 1,444 k-points, spin-polarised): 1.9 to 3.3 min each on 16 vCPUs."]}}